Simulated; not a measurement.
{"formula": "Rb3W2Cl9", "space_group": "P6_3/mmc", "property": "magnetic ground state among collinear orders", "method": {"name": "r²SCAN+U+rVV10 (U = 3 eV on W)", "program": "dft", "known_error": "On oxides and halides with a U in our tests, it told rightly whether a magnet has a net moment or is an antiferromagnet in 158 of 184, missed measured ordered moments by 0.3 μB on average, and gave an order to 10 of 11 that really have none. Its competing phases and elements may have used one too. Put on one zero, their energies agreed within 0.13 meV per atom in nine of ten, but about one magnetic run in fifty ended in another state."}, "notes": ["The moments are spins alone, and a site's is that within a sphere whose radius is about 0.4 of its atom's shortest bond. That holds only a third to three quarters of a 4d or 5d ion's spin.", "The values with spin–orbit coupling rest on a further run, with no atom moved and the spins started along c. All the others leave it out.", "The magnetic orders were compared without spin–orbit coupling, which is strong on W, and can change which is lowest."], "caution": "Some of these results are doubtful; see the notes after them.", "values": {"magnetic_order": "antiferromagnetic", "kind_of_order_is_decided_in_this_method": true, "net_moment_μB_per_formula_unit": 0.0, "site_moments_μB": {"W": [1.76, -1.76]}, "with_spin_orbit": {"sizes_of_spin_moments_μB": {"W": 1.73}}, "without_it_on_the_same_k_points": {"sizes_of_spin_moments_μB": {"W": 1.75}}, "list_of_orders_from_another_structure_or_filling": [{"order": "the ground state's order (spins opposed in all of the W–W pairs at 2.98 Å, 2/3 at 7.06 Å and 2/3 at 7.08 Å)", "energy_meV_per_magnetic_atom": -463}, {"order": "spins opposed in all of the W–W pairs at 2.98 Å, 2/3 at 7.06 Å and 1/3 at 7.08 Å", "energy_meV_per_magnetic_atom": -463}, {"order": "spins opposed in all of the W–W pairs at 2.98 Å, none at 7.06 Å and all at 7.08 Å", "energy_meV_per_magnetic_atom": -462}, {"order": "spins opposed in all of the W–W pairs at 2.98 Å, none at 7.06 Å and none at 7.08 Å", "energy_meV_per_magnetic_atom": -460}, {"order": "parallel spins (1.2 μB on W)", "energy_meV_per_magnetic_atom": 0}]}, "structure": {"cell": {"a": 7.056, "c": 17.546}, "sites": [["Rb", "2b", 0, 0, 0.25], ["Rb", "4f", "1/3", "2/3", 0.0697], ["W", "4f", "1/3", "2/3", 0.6651], ["Cl", "6h", 0.4993, 0.9986, 0.25], ["Cl", "12k", 0.1698, 0.3396, 0.5888]], "relaxed_in": "r²SCAN+U+rVV10 (U = 3 eV on W)", "starting_structure": "a calculated one from the Materials Cloud three-dimensional crystals database, as copied in the data set Massive Atomic Diversity"}, "ground_state": {"method": "r²SCAN+U+rVV10", "program": "dft", "energy_above_hull_meV_per_atom": 0}, "notes_on_the_results": {"notes": ["By their coarse meshes of k-points, the list's energies can be several meV off.", "The runs in the list of orders had another structure, spin state or filling of the orbitals than the ground state, so their energies don't measure the coupling of its spins.", "The crystal's relaxation began in space group P6_3/m with 28 atoms in the primitive cell, and ended within 0.03 Å of the higher symmetry of space group P6_3/mmc.", "The lowest calculated mixture of competing phases rests on the fitted energy of W, with which that metal's compounds are usually off by 0.1 eV for each of its atoms, and seldom by over 0.3. Alloys and other metal-rich compounds of W are left out in r²SCAN+U+rVV10, and one of them might lower the mixture.", "Spins are opposed in all of the W–W pairs at 2.98 Å. The spins form alternating (102) layers, 1.7 Å apart.", "This is the lowest state found from 23 collinear starts. The list's distances and energies, per W, are from rougher runs with fewer k-points, on one structure close to the final one. With the two compared states relaxed and with the full k-points, this state lies 130 meV per W below parallel spins. The list leaves out further states, from −1.5 up.", "Parallel spins gain 209 meV per W when they are relaxed from the opposed order's symmetrised structure and larger moments. That shifts atoms by up to 0.20 Å, and the gain includes any tilts or other moves that come with it. The comparison of the orders is with that state.", "The ground state's band edges weren't searched for again with spin–orbit coupling, so its gap with that may be too wide.", "The gap in r²SCAN+U+rVV10 may be too narrow, but a U on Mo or W can also open a gap in a crystal that is really a metal.", "A U works against bonds between atoms of Mo or W, and favours moments in their place: in our tests with r²SCAN, it removed the pairs of MoO₂'s measured structure, and took the real La₂Mo₂O₇ from 9 to 67 meV per atom above the hull. Here such atoms have moments and lie near enough to bond, so those moments, the structure and any gap may be false, and the crystal may seem more stable than it is."]}}